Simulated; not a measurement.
{"formula": "Y(HCO2)3", "space_group": "R3m", "property": "electronic permittivity and Born charges", "method": {"name": "HSE06 perturbation theory, with the ions held, on the structure from r²SCAN", "program": "dft", "known_error": "In our tests of HSE06 on 19 crystals without moments, the electronic permittivity was typically 2% from the measured one, and at worst 35% too low, but no tested crystal was molecular or hydrogen-bonded."}, "notes": ["The indices and the reflectance, at normal incidence, hold well below the gap and above the vibrations, and the polarisability is by Clausius and Mossotti's relation. A single permittivity is a mean over directions, and the single index and the reflectance follow from the mean electronic permittivity. The principal indices are listed lowest first, and the birefringence is their spread.", "Tensors have x along a and y in the plane of a and b, and a Born tensor is that of the atom at its site's listed position, with a row for each direction of the field. An element's sites are numbered in the structure's order.", "The structure's stability wasn't tested in HSE06.", "The remaining notes are on the crystal's structure and ground state.", "The gap in r²SCAN is typically 20 to 30% too narrow, by our tests."], "values": {"electronic_permittivity": 2.86, "refractive_index": 1.69, "principal_refractive_indices": [1.681, 1.695, 1.695], "birefringence": 0.014, "reflectance_below_the_gap": 0.066, "electronic_polarisability_Å3_per_formula_unit": 11.2, "electronic_permittivity_tensor": [[2.87, 0, 0], [0, 2.87, 0], [0, 0, 2.83]], "born_charges_e": [{"site": "Y", "mean": 4.11, "tensor": [[4.24, 0, 0], [0, 4.24, 0], [0, 0, 3.84]]}, {"site": "H", "mean": 0.15, "tensor": [[0.08, 0.05, -0.03], [0.05, 0.14, 0.02], [-0.04, 0.03, 0.24]]}, {"site": "C", "mean": 1.58, "tensor": [[2.46, -1.2, 0.7], [-1.2, 1.08, -0.41], [0.52, -0.3, 1.2]]}, {"site": "O1", "mean": -1.52, "tensor": [[-1.96, 0.75, -0.92], [0.75, -1.09, 0.53], [-0.38, 0.22, -1.5]]}, {"site": "O2", "mean": -1.58, "tensor": [[-2.26, 0.84, 0.24], [0.84, -1.28, -0.14], [-0.2, 0.12, -1.21]]}]}, "structure": {"cell": {"a": 10.361, "c": 3.963}, "sites": [["Y", "3a", 0, 0, 0], ["H", "9b", 0.1612, 0.8388, 0.4754], ["C", "9b", 0.1796, 0.8204, 0.2119], ["O", "9b", 0.1315, 0.8685, 0.9831], ["O", "9b", 0.2492, 0.7508, 0.1608]], "relaxed_in": "r²SCAN", "starting_structure": "a calculated one from the Materials Project"}, "ground_state": {"method": "r²SCAN", "program": "dft", "energy_above_hull_meV_per_atom": 129, "magnetic_order": "none"}, "run_times": {"this_property": ["HSE06 single point (13 atoms, 28 k-points): 11 s on 16 vCPUs (Intel Xeon).", "HSE06 DFPT permittivity and Born charges with their ground state (13 atoms, 28 k-points, further k-points of its own for the field's response): 16 s on 16 vCPUs (AMD EPYC).", "Together these used 7.2 vCPU-minutes."]}}